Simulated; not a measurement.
{"fragment": "SiH", "formula": "SiH", "covered_by": "O*, 12 in the cell, or 10.7 a nm²", "face": "Mo(110)", "about": "Part of a network of reactions for the thermal atomic layer deposition of Mo on itself. The slab was cut from the crystal at rev-vdW-DF2's lattice (a = 3.149 Å), and is 6.7 Å thick, with its lowest 50% of atoms held. In rev-vdW-DF2's tests of this slab with Cl, CO and an adatom, a finer k-mesh than the energies' moved an energy of adsorption by up to 0.03 eV (1.5%), a wider cell (where the site was the same) by 0.02 eV (0.8%), and more held layers by 0.02 eV (0.9%), where the percentages are of those energies' mean size. ", "method": "Plane-wave PAW DFT in our DFT code. rev-vdW-DF2 made the structures and vibrations, from starts that learned potentials proposed, and r²SCAN+rVV10, optB88-vdW and RPBE are single points on those structures. optB88-vdW is close kin to rev-vdW-DF2, so their agreement shows little. RPBE has no dispersion, so it binds large fragments too weakly, to the slab and to each other. A star marks what is adsorbed. Energies are electronic, with no zero-point energy unless they say so. PET-MAD ran with D3 dispersion. The slab is Mo64, with its lowest 32 atoms held, in a cell of 1.12 nm² by 22.5 Å, with a dipole correction. Its k-mesh is 2×2 shifted for structures and 3×3 for energies, which are extrapolated from a Gaussian smearing of 0.2 eV. Each energy had a search for lower electronic states. rev-vdW-DF2's also tested for a magnet, and the other methods have spin only where it found one. In a bond or a structure the slab's atoms are marked (s) and the layer's (l), and z is from the slab's highest atom under the layer alone. Atoms count as bonded within 1.22 times the sum of their covalent radii plus 0.1 Å, and hollows of different stacking aren't told apart. Wavenumbers are with the slab held still, so by the reduced mass the stretch of a bond to one of its atoms is too low, by up to about half where that atom is much the lighter. The layer is held still too, so the stretch of a heavy atom's bond to one of its light atoms can be several times too low. The layer's copies are spectators, and whatever the equation names is added to them. Every structure has that same count, which stay whole on the slab but are arranged anew, and its energy is taken against the layer alone, as its own search arranged it, which needn't be the lowest way. What is added can squeeze the spectators into the rest of a small cell, which can cost more than on a wide face at this coverage. Only a metal atom that is added, bare or in a complex, may bond to spectators, and not if one of its ligands is their like. Any other bond to one counts as another species, and so as another step. Whether such a layer would form, or last at a process's temperature, isn't tested here.", "the_layer_alone_in_rev-vdW-DF2": {"copies_by_their_bonds": {"O to 3 Mo": 11, "O to 4 Mo": 1}}, "known_errors": ["Against 9 binding energies of H, O and small molecules on Ru, Rh and Ir, derived from measurements, the mean absolute error was 0.33 eV (29% of the mean size) in rev-vdW-DF2, 0.49 (43%) in r²SCAN+rVV10, 0.33 (29%) in optB88-vdW and 0.29 (25%) in RPBE. In rev-vdW-DF2, all of them were too strong. RPBE's error is mostly that of NH₃ and two alkanes, which it binds too weakly or not at all. In rev-vdW-DF2, 7 differences between them of over 0.2 eV (0.61 on average) were 25% off, and 100% had the right sign. So rev-vdW-DF2 missed our pass mark (0.2 eV and 25%, with differences under 50% off and 85% right in sign). Trends between faces are barely tested. No measured case had a halogen, a precursor or a large ligand, or was on Mo or a compound.", "That check is of clean faces. Among spectators only two values were checked, water's binding among O on Ru and CO's barrier to burning among O on Rh (with 0.44 of a layer, against the measured 0.5), and the mean absolute error was 0.18 eV (20% of the mean size) in rev-vdW-DF2, 0.33 (37%) in r²SCAN+rVV10, 0.18 (21%) in optB88-vdW and 0.27 (30%) in RPBE. These are too few for a pass.", "A lower arrangement may exist. A fragment that is no step's reactant has seldom had such a start.", "Of 161 random states and tops on covered faces, a search twice as long from another seed found one lower by over 0.1 eV for 29 (18%), by 1.12 eV at most, and only a higher one for 25. It found one for 1 of the 2 that had none.", "In 14 random cases with no spin in the narrower cells, VASP's r²SCAN+rVV10 gave the saddles' heights over their two ends within 0.008 eV of this program's on average (1.0% of their mean size), and 0.04 eV at worst."], "search": "The learned potential PET-MAD relaxed 56 starts, and then 32 changes to the lowest. Some were set aside, as it bonded to a spectator (11 starts); it broke up (1 start). Another learned potential relaxed the lowest again. DFT relaxed 4 of the proposed structures.", "reaction": "SiH4(g) → SiH* + 1.5 H2(g)", "its_energy_eV": {"covered": {"rev-vdW-DF2": -1.04, "r²SCAN+rVV10": -1.08, "optB88-vdW": -0.88, "RPBE": -0.65, "range": "0.43 eV, 47% of their mean size (0.20 eV without RPBE)", "signs": "agree"}, "clean": {"rev-vdW-DF2": -1.5, "r²SCAN+rVV10": -1.63, "optB88-vdW": -1.39, "RPBE": -1.2}}, "rise_from_the_clean_face_eV": {"rev-vdW-DF2": 0.46, "r²SCAN+rVV10": 0.55, "optB88-vdW": 0.51, "RPBE": 0.55, "range": "0.09 eV, 17% of their mean size (0.09 eV without RPBE)", "signs": "agree"}, "in_rev-vdW-DF2": {"bonded": "Si to 4 Mo", "bonded_on_the_clean_face": "Si to 4 Mo", "bonds_to_the_slab_Å": {"Si1–Mo(s)": [2.48, 2.48, 2.66, 2.76]}, "own_bonds_Å": {"Si1–H2": 1.5}, "bader_charge_e": -0.11, "bader_charges_e": {"Si1": 0.46, "H2": -0.58}, "work_function_eV": {"the_layer_alone": 5.94, "with_it": 6.0}, "wavenumbers_cm-1": "175 254 351 439 444 2120", "to_the_nearest_spectators_Å": ["Si1–O(l) 3.29", "Si1–O(l) 3.33", "Si1–O(l) 3.40"], "structure_Å": "Si1 0.00 0.00 1.64; H2 -0.06 0.03 3.13; Mo(s) -1.08 -1.31 -0.17; Mo(s) -1.84 1.29 0.03; Mo(s) 1.59 -1.13 -0.17; Mo(s) 0.88 1.46 -0.16; O(l) -2.45 -2.13 1.11; O(l) 1.36 2.99 1.09; O(l) -1.49 3.01 1.10"}, "run_times": ["a search for a fragment's layers with the learned potential PET-MAD (89 atoms): 1,288 s on 16 vCPUs (AMD EPYC).", "anneals by molecular dynamics, and relaxations with a learned potential, and not DFT (76 atoms): 125 s on one shared H100.", "relaxations with a learned potential, and not DFT, 2 runs (76 to 78 atoms): 2 s each on one shared H100.", "rev-vdW-DF2 relaxation of a slab in our DFT code, 9 runs (76 to 78 atoms): 40 to 117 s each on 16 vCPUs (AMD EPYC, Intel Xeon).", "rev-vdW-DF2 single point on a slab in our DFT code, with a search for lower electronic states, 3 runs (76 to 78 atoms): 17 to 426 s each on 16 vCPUs (AMD EPYC).", "a search for a fragment's poses with the learned potential PET-MAD (66 atoms): 51 s on 16 vCPUs (AMD EPYC).", "a search for a fragment's poses among spectators with the learned potential PET-MAD (78 atoms): 151 s on 16 vCPUs (AMD EPYC).", "r²SCAN+rVV10 single point on a slab in our DFT code, with a search for lower electronic states, 2 runs (76 to 78 atoms): 117 to 949 s each on 16 vCPUs (AMD EPYC, Intel Xeon).", "optB88-vdW single point on a slab in our DFT code, with a search for lower electronic states, 2 runs (76 to 78 atoms): 35 to 62 s each on 16 vCPUs (AMD EPYC, Intel Xeon).", "RPBE single point on a slab in our DFT code, with a search for lower electronic states, 2 runs (76 to 78 atoms): 31 to 47 s each on 16 vCPUs (AMD EPYC).", "rev-vdW-DF2 force constants of an adsorbate by finite differences in our DFT code (78 atoms): 227 s on 16 vCPUs (AMD EPYC)."]}